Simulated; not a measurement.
{"step": "Al(CH3CH(CH2)CH3)(N(CH3)2)* → Al(N(CH3)2)* + CH3CH(CH2)CH3*", "abbreviations": {"CH3CH(CH2)CH3": "isobutyl, C4H9"}, "face": "D0₂₃-ZrAl₃(110)", "about": "Part of a network of reactions for the thermal atomic layer deposition of ZrAl3 on itself. The slab was cut from the crystal at rev-vdW-DF2's lattice (a = 4.007, c = 17.296 Å), and is 8.6 Å thick, with its lowest 57% of atoms held and Al outermost. In rev-vdW-DF2 it had the lowest surface energy of 26 endings of 5 low-index faces that aren't polar, each in its smallest cell, at chemical potentials midway between those of the film's equilibria with its two neighbouring solids. In rev-vdW-DF2's tests of this slab with Cl, CO and an adatom, a finer k-mesh than the energies' moved an energy of adsorption by up to 0.03 eV (1.9%), a wider cell (where the site was the same) by 0.01 eV (0.7%), and more held layers by 0.05 eV (3.6%), where the percentages are of those energies' mean size. The film is taken to be this form of the crystal, though it may grow in another, or be amorphous.", "method": "Plane-wave PAW DFT in our DFT code. rev-vdW-DF2 made the structures and vibrations, from starts that learned potentials proposed, and r²SCAN+rVV10, optB88-vdW and RPBE are single points on those structures. optB88-vdW is close kin to rev-vdW-DF2, so their agreement shows little, and RPBE has no dispersion, so it binds large fragments too weakly. A star marks what is adsorbed. Each fragment is alone in its cell on a clean face, where a film that grows is crowded and rough. Energies are electronic, with no zero-point energy unless they say so. The slab is Al66Zr18, with its lowest 48 atoms held, in a cell of 1.47 nm² by 27.5 Å, with a dipole correction. Its k-mesh is 2×2 shifted for structures and 3×3 shifted for energies, which are extrapolated from a Gaussian smearing of 0.2 eV. Each energy had a search for lower electronic states. rev-vdW-DF2's also tested for a magnet, and the other methods have spin only where it found one. Wavenumbers are with the slab held still, so by the reduced mass the stretch of a bond to one of its atoms is too low, by up to about half where that atom is much the lighter. Reactants and products are each at their lowest found, and apart, from runs that aren't among those timed here. Atoms count as bonded within 1.22 times the sum of their covalent radii plus 0.1 Å, and hollows of different stacking aren't told apart.", "search": "The learned potential PET-MAD began 18 scans and 40 guesses with the bonds half made, and refined the lowest, which it also tried at 24 other places. Another learned potential climbed from 32 copies of the lowest tops. DFT tried 1 of the lowest paths, and a lower one may exist. Moves between sites and conformers are taken to be faster than the step. One calculator jumped between all these structures, which is the likely cause of any warning on its trajectory's energy.", "known_errors": ["Against 15 barriers of small molecules on Ru, Rh, Ir and NiAl, derived from measurements (three are those of functionals that match molecular beams, one of them RPBE), the mean absolute error was 0.41 eV (46% of the mean size) in rev-vdW-DF2, 0.50 (55%) in r²SCAN+rVV10, 0.35 (39%) in optB88-vdW and 0.16 (18%) in RPBE. On average rev-vdW-DF2 put the 7 from the gas 0.56 eV (77%) too low, the 5 splittings on the surface 0.29 eV (31%) too low and the 3 recombinations 0.28 eV (22%) too high. In rev-vdW-DF2, 29 differences between them of over 0.2 eV (0.87 on average) were 58% off, and 86% had the right sign. So rev-vdW-DF2 missed our pass mark (0.2 eV and 25%, with differences under 50% off and 85% right in sign). RPBE met it. Trends between faces are barely tested. No measured case had a halogen, a precursor or a large ligand, or was on Mo or a silicide.", "In all 26 whole reactions that were checked against tabulated enthalpies (of metal halides, carbonyls and RuO₄), all four methods put the way from the gaseous precursor to the film too far uphill, by a mean 1.6 to 1.9 eV a molecule (47% to 57% of the mean size). Their spread doesn't show this error, and how it's shared among the steps is unknown.", "A random 162 steps were searched again on PET-MAD alone, about three times as hard and from another seed. In rev-vdW-DF2 its top was over 0.1 eV lower (about 14% of a typical barrier) in 24, and that much higher in 11. Only 10 of the lower ones were converged saddles that lead to the products, and those were at most 0.5 eV lower.", "As a test of the program alone, VASP made r²SCAN+rVV10 single points on the same structures for 1099 steps of smaller fragments without spin. Its barriers differed from our DFT code's by a mean 0.004 eV (0.6% of their mean size), and by at most 0.03."], "outcome": "The top is a saddle that was converged on DFT's forces, with a negative curvature along its mode. DFT relaxations from its two sides gave the structures before and after it. Those could stop at 0.05 eV/Å, so either may be a shelf and no true minimum.", "top_above_the_reactants_eV": {"rev-vdW-DF2": 0.83, "r²SCAN+rVV10": 0.84, "optB88-vdW": 0.88, "RPBE": 0.86, "range": "0.05 eV, 6% of their mean size (0.05 eV without RPBE)"}, "reaction_energy_eV": {"rev-vdW-DF2": 0.62, "r²SCAN+rVV10": 0.64, "optB88-vdW": 0.65, "RPBE": 0.48, "range": "0.17 eV, 28% of their mean size (0.03 eV without RPBE)", "signs": "agree"}, "rates": {"about": "By transition-state theory, at kT/h over the highest in free energy of the top and the two sides, with no tunnelling, diffusion or count of equivalent paths. Where two fragments meet, a constant is per site, and is to be multiplied by both coverages. The adsorbate's atoms vibrate harmonically on a rigid slab, with imaginary modes and those under 50 cm⁻¹ raised to that, which understates the entropy of what is loosely bound.", "°C": [200, 300, 400], "forward": {"rev-vdW-DF2_zero_point_change_to_the_top_eV": -0.05, "rev-vdW-DF2_prefactor_over_the_top_at_300_°C_per_s": "3.0e+12", "log10_rate_constant_per_s": {"rev-vdW-DF2": [4.1, 5.6, 6.7], "r²SCAN+rVV10": [4.0, 5.5, 6.6], "optB88-vdW": [3.6, 5.2, 6.3], "RPBE": [3.8, 5.3, 6.4], "range": [0.5, 0.4, 0.4], "range_without_RPBE": [0.5, 0.4, 0.4]}}, "backward": {"rev-vdW-DF2_zero_point_change_to_the_top_eV": -0.01, "rev-vdW-DF2_prefactor_over_the_top_at_300_°C_per_s": "1.9e+12", "log10_rate_constant_per_s": {"rev-vdW-DF2": [10.2, 10.6, 10.9], "r²SCAN+rVV10": [10.3, 10.7, 10.9], "optB88-vdW": [10.0, 10.4, 10.7], "RPBE": [8.4, 9.1, 9.6], "range": [1.9, 1.6, 1.3], "range_without_RPBE": [0.3, 0.3, 0.2]}}}, "in_rev-vdW-DF2": {"apart": {"Al(CH3CH(CH2)CH3)(N(CH3)2)*": "Al to 4 Al and 1 Zr; N to 1 Al", "Al(N(CH3)2)*": "Al to 5 Al; N to 1 Al", "CH3CH(CH2)CH3*": "C to 1 Al"}, "along_the_path": {"before": {"eV_against_the_top_on_the_structures_mesh": -0.77, "parting_Al1–C2_Å": 2.0, "bonded": "Al to 4 Al and 1 Zr; N to 1 Al"}, "top": {"eV_against_the_top_on_the_structures_mesh": 0.0, "parting_Al1–C2_Å": 2.42, "bonded": "Al to 4 Al and 1 Zr; C to 1 Al; N to 1 Al"}, "after": {"eV_against_the_top_on_the_structures_mesh": -0.25, "parting_Al1–C2_Å": 3.44, "bonded": "Al to 4 Al and 1 Zr; C to 1 Al; N to 1 Al"}}, "at_the_top": {"bonds_to_the_slab_Å": {"Al1–Zr(s)": [2.64], "Al1–Al(s)": [2.75, 2.77, 2.91, 2.93], "C2–Al(s)": [2.17], "N19–Al(s)": [2.16]}, "own_bonds_Å": {"Al1–C2": 2.42, "C2–C5": 1.55, "C5–C7": 1.53, "C5–C11": 1.53, "Al1–N19": 1.94, "C15–N19": 1.48, "N19–C20": 1.48}, "bader_charge_e": -0.91, "bader_charges_e": {"Al1": 0.82, "C2": -0.76, "C5": 0.05, "C7": 0.03, "C11": 0.01, "C15": 0.28, "N19": -1.49, "C20": 0.29}, "work_function_eV": {"clean": 4.21, "with_it": 3.42}, "d_band_centre_of_the_bonded_atoms_when_clean_eV": 1.24, "largest_move_of_a_slab_atom_Å": 0.27, "wavenumbers_cm-1": "120i 54 66 70 88 96 127 139 173 182 208 233 238 253 261 268 278 353 360 384 395 502 512 526 783 886 890 921 941 952 1019 1029 1073 1096 1131 1133 1148 1173 1206 1247 1344 1348 1363 1378 1384 1409 1416 1425 1430 1433 1436 1445 1448 1453 2651 2816 2888 2895 2896 2921 2926 2942 2958 2971 2982 2986 2996 2998 3001", "structure_Å": "Al1 0.00 0.00 1.08; C2 -2.04 0.32 2.35; H3 -3.04 0.56 2.74; H4 -1.44 1.19 2.69; C5 -1.56 -0.96 3.09; H6 -0.64 -1.39 2.61; C7 -1.19 -0.66 4.54; H8 -2.07 -0.30 5.09; H9 -0.42 0.13 4.61; H10 -0.81 -1.56 5.05; C11 -2.59 -2.09 3.00; H12 -2.24 -2.99 3.53; H13 -2.79 -2.37 1.95; H14 -3.54 -1.77 3.45; C15 2.28 1.08 2.56; H16 2.02 1.97 1.97; H17 1.87 1.19 3.58; H18 3.38 1.02 2.64; N19 1.75 -0.14 1.90; C20 2.10 -1.32 2.72; H21 1.68 -1.25 3.74; H22 1.72 -2.24 2.24; H23 3.19 -1.42 2.80; Zr(s) -0.17 0.09 -1.55; Al(s) -0.63 2.62 -0.01; Al(s) -2.57 0.54 0.26; Al(s) 2.47 -0.40 -0.11; Al(s) 0.39 -2.52 -0.35"}}, "run_times": ["a search for a fragment's poses with the learned potential PET-MAD (107 atoms): 1,036 s on 16 vCPUs (Intel Xeon).", "a search for a step's saddles with the learned potential PET-MAD (107 atoms): 1,785 s on 16 vCPUs (AMD EPYC).", "rev-vdW-DF2 search for a saddle and its ends in our DFT code, with the learned potential PET-MAD choosing the steps (107 atoms): 496 s on 16 vCPUs (AMD EPYC).", "rev-vdW-DF2 relaxation of a slab in our DFT code (84 atoms): 34 s on 16 vCPUs (Intel Xeon).", "rev-vdW-DF2 single point on a slab in our DFT code, with a search for lower electronic states, 3 runs (84 to 107 atoms): 20 to 343 s each on 16 vCPUs (AMD EPYC, Intel Xeon).", "r²SCAN+rVV10 single point on a slab in our DFT code, with a search for lower electronic states, 2 runs (84 to 107 atoms): 112 to 135 s each on 16 vCPUs (AMD EPYC).", "optB88-vdW single point on a slab in our DFT code, with a search for lower electronic states, 2 runs (84 to 107 atoms): 51 to 71 s each on 16 vCPUs (AMD EPYC).", "RPBE single point on a slab in our DFT code, with a search for lower electronic states, 2 runs (84 to 107 atoms): 30 to 46 s each on 16 vCPUs (AMD EPYC).", "searches for saddles and their ends with a learned potential, and not DFT (107 atoms): 37 s on one shared H100.", "rev-vdW-DF2 force constants of an adsorbate by finite differences in our DFT code, 4 runs (107 atoms): 574 to 1,660 s each on 16 vCPUs (AMD EPYC, Intel Xeon)."]}